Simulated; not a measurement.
{"material": "amorphous SiO₂/largely crystalline HfO₂ with an oxide layer of 50% Al and 50% Tc", "family": "dipole layers between amorphous silica and largely crystalline hafnia", "design": {"dopant": "Tc", "codopant": "Al", "share": 50}, "added_cations_1e14_per_cm2": {"Al": 3.63, "Tc": 3.63}, "method": "Learned potentials made this structure. NEP89 quenched the two films, and PET-MAD relaxed them, and then, with every mass set to 25 u, melted the middle of the stack at 5000 K, held it at 3200 K for 4.5 ps, cooled it to 1400 K in 9 ps and then to 100 K, and relaxed it. r²SCAN at 500 eV (PAW, Γ point, dipole correction) then relaxed it for up to 12 steps, towards 0.12 eV/Å. Atoms tagged 0 stayed where the potentials put them, and those tagged 2 moved as one body. The undoped stacks' and crystalline oxides' values were calculated beforehand in the DFT code, with the same PAW files. A threshold shift is the vacuum step of a blank, which is the same stack with a layer of HfO₂, less this stack's. In trials with Tc alone, no chain of bonds joined the silica to the hafnia in 8 of 11 cells. The shift of such a cell is that of two separate faces with the oxide between them, and not of a bonded gate stack.", "check_against_measurements": "This method missed its check: for six elements, differences between mean shifts were 0.32 V off, where 0.25 was allowed and predicting no change gives 0.44. That supports a large change's direction, and not its size. The other quantities are unchecked. Measured with Al alone, in other stacks: +40 mV for each 10¹⁴/cm² (Suarez-Segovia et al., IEEE Electron Device Letters), and +0.12 V for 0.56 nm of its oxide (Zheng et al., IEEE Transactions on Electron Devices, 2022). No measured shift was compared for Tc.", "limits": "There is no silicon channel, gate metal or fixed charge, and the layer was put at the interface by hand. The potentials have no explicit long-range electrostatics. PET-MAD's energies favour large dipoles more than r²SCAN's do, so it probably exaggerates differences between layers. The slab's free faces can set its gap. The melt's height is fixed by an assumed volume for each oxide, which the added thickness mostly repeats.", "note": "This is one small glass. Its step scatters from glass to glass by 0.6 to 1.2 V, depending on the layer, so only the mean of many is a prediction. A state's shares are as the DFT code divides it among the atoms, and another division would give other shares.", "zero_of_the_shifts": "The blank only adds HfO₂ to HfO₂, which should shift nothing, yet its vacuum step lies 0.26 ± 0.05 V from that of the stack with no layer, for an unknown cause. So the zero of these shifts is unsure by about that much, and those from the blank were mostly more negative than the measured ones.", "r2SCAN": {"vacuum_step_hafnia_less_silica_eV": -0.058, "slab_gap_eV": 0.601, "highest_filled_state_shares": {"Si": 0.0, "O": 0.95, "Hf": 0.05, "Al": 0.0, "Tc": 0.0}, "lowest_empty_state_shares": {"Si": 0.01, "O": 0.5, "Hf": 0.0, "Al": 0.01, "Tc": 0.49}, "threshold_shift_V": -0.903, "largest_force_left_eV_per_angstrom": 0.095, "dopants": {"Al": {"effective_coordination_number": 3.77, "oxygen_bond_angstrom": 1.764, "share_of_its_oxygens_on_Si": 0.33, "share_of_its_oxygens_on_Hf": 0.5}, "Tc": {"effective_coordination_number": 4.06, "oxygen_bond_angstrom": 1.749, "share_of_its_oxygens_on_Si": 0.17, "share_of_its_oxygens_on_Hf": 0.44}}, "Si_O_Si_bridges": 45, "oxygens_on_one_Si": 6, "O_O_bonds": 0}, "structure_from_the_learned_potentials": {"cell_angstrom": [10.5, 10.5, 30.0], "elements": "Si O Si O O Si Si O Si O O O O Si O Si O O O O Si O Si O O Si Si Si O O O O Si O O Si O O O Si O O O Si O Si O O O O O O O Si Si O O O O O O O Si Si Si O Si O O Si O O Hf Hf Hf Hf Hf O O O Hf Hf O Hf Hf O O O O O O Hf O O O O O O Hf Hf O Hf O O O O O O Hf O O O Hf O Hf O Hf Hf O O O O O Hf O Hf O O O O O Hf Hf O Hf Hf O O O O O O O O O O Al O O O Tc Al Al O O Tc O O O O O Tc O O O O O O Al Tc O O", "tags": "1111001010010000000001011110000101010010101000101011001100011111111100112221222221112211211212121111121211121212221211212212121212211221211121221111111111111111111111111111", "positions_angstrom": [[7.012, 4.764, 8.919], [4.869, 2.604, 11.652], [1.077, 0.785, 11.544], [8.232, 0.228, 12.74], [0.617, 8.298, 5.562], [5.634, 7.336, 8.243], [5.163, 4.159, 11.234], [6.863, 6.361, 8.693], [8.956, 5.328, 14.292], [8.092, 10.269, 7.639], [0.619, 5.64, 5.698], [5.238, 8.186, 9.55], [3.835, 1.949, 5.072], [0.667, 4.243, 6.528], [4.625, 6.351, 7.417], [8.202, 0.136, 6.044], [4.425, 3.103, 7.314], [7.179, 9.641, 5.232], [0.771, 4.534, 8.127], [8.822, 2.155, 8.273], [4.677, 1.736, 8.152], [5.618, 4.221, 9.637], [8.435, 2.931, 6.906], [2.877, 9.22, 9.228], [6.422, 4.768, 12.05], [2.974, 6.341, 11.209], [3.904, 1.44, 11.042], [1.352, 7.004, 6.158], [7.817, 1.752, 5.921], [5.42, 7.312, 5.071], [9.778, 3.491, 6.206], [0.565, 8.491, 10.105], [3.579, 0.453, 5.715], [7.919, 2.719, 11.963], [2.006, 3.444, 6.096], [4.049, 8.953, 10.324], [9.753, 10.49, 5.564], [1.272, 7.04, 7.792], [3.646, 7.808, 11.398], [5.799, 8.831, 5.637], [4.435, 10.366, 11.066], [2.869, 7.014, 5.61], [2.479, 1.567, 11.806], [7.788, 0.97, 8.687], [6.238, 1.427, 8.476], [0.658, 9.84, 6.06], [8.152, 4.532, 10.078], [2.009, 0.063, 5.505], [10.434, 6.105, 10.031], [0.725, 9.852, 7.669], [8.131, 0.68, 10.238], [6.913, 8.333, 13.504], [3.978, 0.544, 7.293], [3.627, 3.347, 5.918], [0.31, 7.256, 11.119], [1.062, 0.48, 9.949], [5.976, 8.555, 7.23], [4.214, 4.76, 5.319], [7.401, 4.099, 7.429], [1.556, 6.61, 11.978], [9.989, 7.793, 12.443], [3.787, 1.834, 9.484], [7.936, 4.317, 11.69], [1.115, 5.886, 8.921], [8.666, 1.367, 11.61], [3.91, 5.111, 11.655], [1.298, 9.599, 9.166], [9.002, 5.064, 12.662], [4.566, 9.791, 5.154], [4.319, 6.324, 5.814], [10.235, 1.689, 11.74], [2.543, 5.935, 9.687], [6.807, 4.369, 23.398], [9.394, 2.616, 24.496], [4.144, 9.618, 24.489], [9.941, 0.069, 17.638], [9.396, 9.615, 24.494], [8.248, 0.869, 24.922], [5.398, 6.116, 22.913], [2.676, 6.118, 23.108], [1.56, 4.369, 23.4], [10.315, 2.557, 20.807], [1.357, 0.946, 21.249], [2.15, 0.791, 19.302], [9.394, 6.114, 24.495], [5.438, 4.371, 24.872], [9.35, 7.935, 20.943], [1.253, 4.318, 21.288], [0.188, 7.871, 24.862], [4.097, 7.92, 21.256], [3.903, 4.541, 20.689], [1.561, 7.869, 23.392], [8.107, 8.561, 11.124], [8.246, 4.369, 24.924], [5.461, 9.28, 16.125], [0.187, 4.364, 24.87], [6.453, 4.464, 21.26], [9.124, 1.047, 21.327], [2.635, 8.019, 19.794], [10.1, 9.892, 20.812], [9.414, 8.965, 14.404], [6.81, 7.864, 23.394], [3.372, 4.331, 17.993], [2.673, 2.621, 23.112], [6.113, 8.801, 18.893], [1.643, 5.848, 19.349], [9.936, 1.934, 16.582], [0.149, 2.611, 22.914], [5.364, 2.642, 20.691], [7.928, 6.114, 23.102], [6.683, 7.866, 21.198], [5.395, 2.627, 22.913], [6.811, 0.868, 23.394], [2.673, 9.619, 23.101], [8.028, 7.762, 19.352], [5.437, 0.87, 24.861], [5.295, 6.258, 20.777], [5.369, 9.492, 20.731], [8.247, 7.861, 24.922], [6.665, 6.13, 19.247], [7.923, 2.62, 23.107], [2.997, 7.872, 24.919], [6.109, 0.824, 21.172], [4.144, 2.62, 24.498], [9.24, 6.115, 19.211], [1.558, 0.868, 23.394], [1.41, 7.538, 21.297], [2.997, 0.867, 24.92], [0.003, 1.08, 19.23], [0.146, 9.62, 22.908], [5.438, 7.869, 24.865], [7.809, 4.459, 19.512], [4.884, 7.783, 17.568], [2.997, 4.372, 24.929], [4.146, 6.119, 24.498], [10.483, 6.055, 20.827], [5.396, 9.614, 22.906], [8.071, 7.427, 16.978], [7.95, 4.581, 17.219], [9.194, 4.291, 21.03], [0.153, 6.114, 22.915], [7.481, 5.779, 14.705], [0.187, 0.864, 24.868], [7.92, 9.616, 23.112], [9.243, 3.894, 15.066], [2.912, 8.261, 17.556], [0.617, 8.814, 13.674], [5.468, 6.278, 16.59], [9.978, 6.421, 14.915], [6.572, 2.942, 19.222], [8.281, 8.906, 12.763], [9.41, 7.79, 15.878], [1.76, 9.116, 16.549], [0.46, 4.539, 16.988], [0.003, 8.751, 16.864], [2.591, 4.3, 19.455], [0.95, 10.017, 12.49], [1.798, 8.763, 14.874], [4.14, 6.718, 19.13], [3.654, 2.169, 19.773], [9.353, 3.257, 18.699], [6.277, 0.317, 16.358], [1.138, 9.393, 19.513], [5.47, 1.119, 17.585], [8.0, 0.126, 16.699], [1.421, 2.994, 19.184], [6.121, 1.224, 14.955], [8.864, 9.602, 19.066], [7.141, 5.989, 16.39], [9.578, 3.62, 16.91], [3.644, 9.904, 19.73], [1.596, 0.253, 17.306]]}, "structure_after_r2SCAN": {"cell_angstrom": [10.5, 10.5, 30.0], "elements": "Si O Si O O Si Si O Si O O O O Si O Si O O O O Si O Si O O Si Si Si O O O O Si O O Si O O O Si O O O Si O Si O O O O O O O Si Si O O O O O O O Si Si Si O Si O O Si O O Hf Hf Hf Hf Hf O O O Hf Hf O Hf Hf O O O O O O Hf O O O O O O Hf Hf O Hf O O O O O O Hf O O O Hf O Hf O Hf Hf O O O O O Hf O Hf O O O O O Hf Hf O Hf Hf O O O O O O O O O O Al O O O Tc Al Al O O Tc O O O O O Tc O O O O O O Al Tc O O", "tags": "1111001010010000000001011110000101010010101000101011001100011111111100112221222221112211211212121111121211121212221211212212121212211221211121221111111111111111111111111111", "positions_angstrom": [[6.972, 4.754, 8.903], [4.791, 2.611, 11.64], [1.018, 0.724, 11.574], [8.19, 0.127, 12.727], [0.617, 8.298, 5.562], [5.634, 7.336, 8.243], [5.109, 4.156, 11.215], [6.863, 6.361, 8.693], [8.886, 5.085, 14.205], [8.092, 10.269, 7.639], [0.619, 5.64, 5.698], [5.198, 8.172, 9.543], [3.835, 1.949, 5.072], [0.667, 4.243, 6.528], [4.625, 6.351, 7.417], [8.202, 0.136, 6.044], [4.425, 3.103, 7.314], [7.179, 9.641, 5.232], [0.771, 4.534, 8.127], [8.822, 2.155, 8.273], [4.677, 1.736, 8.152], [5.563, 4.235, 9.614], [8.435, 2.931, 6.906], [2.83, 9.207, 9.258], [6.398, 4.722, 12.006], [2.939, 6.358, 11.226], [3.858, 1.421, 11.036], [1.352, 7.004, 6.158], [7.817, 1.752, 5.921], [5.42, 7.312, 5.071], [9.778, 3.491, 6.206], [0.48, 8.476, 10.059], [3.579, 0.453, 5.715], [7.807, 2.609, 11.9], [2.006, 3.444, 6.096], [4.022, 8.946, 10.329], [9.753, 10.49, 5.564], [1.272, 7.04, 7.792], [3.625, 7.814, 11.416], [5.799, 8.831, 5.637], [4.426, 10.362, 11.048], [2.869, 7.014, 5.61], [2.435, 1.485, 11.815], [7.788, 0.97, 8.687], [6.238, 1.427, 8.476], [0.658, 9.84, 6.06], [8.112, 4.454, 10.033], [2.009, 0.063, 5.505], [10.393, 6.076, 9.994], [0.725, 9.852, 7.669], [8.149, 0.6, 10.214], [6.791, 8.292, 13.514], [3.978, 0.544, 7.293], [3.627, 3.347, 5.918], [0.247, 7.236, 11.064], [0.995, 0.46, 9.97], [5.976, 8.555, 7.23], [4.214, 4.76, 5.319], [7.401, 4.099, 7.429], [1.501, 6.654, 11.957], [9.867, 7.729, 12.354], [3.763, 1.817, 9.474], [7.885, 4.206, 11.631], [1.103, 5.885, 8.913], [8.622, 1.287, 11.605], [3.876, 5.124, 11.656], [1.257, 9.592, 9.172], [9.002, 4.891, 12.571], [4.566, 9.791, 5.154], [4.319, 6.324, 5.814], [10.18, 1.63, 11.795], [2.513, 5.952, 9.704], [6.556, 3.983, 23.283], [9.143, 2.23, 24.381], [3.892, 9.232, 24.374], [9.709, -0.312, 17.559], [9.145, 9.23, 24.379], [7.996, 0.484, 24.807], [5.146, 5.731, 22.798], [2.425, 5.732, 22.994], [1.309, 3.983, 23.285], [10.062, 2.16, 20.723], [1.094, 0.548, 21.134], [1.908, 0.457, 19.204], [9.142, 5.729, 24.381], [5.187, 3.986, 24.758], [9.09, 7.538, 20.859], [1.022, 3.923, 21.165], [-0.064, 7.485, 24.747], [3.851, 7.547, 21.126], [3.67, 4.172, 20.615], [1.309, 7.484, 23.278], [7.891, 8.46, 11.149], [7.995, 3.983, 24.809], [5.232, 8.83, 16.011], [-0.064, 3.978, 24.755], [6.226, 4.101, 21.117], [8.875, 0.639, 21.209], [2.396, 7.673, 19.68], [9.872, 9.489, 20.722], [9.294, 8.739, 14.367], [6.558, 7.478, 23.279], [3.117, 3.922, 17.934], [2.422, 2.235, 22.998], [5.857, 8.426, 18.783], [1.385, 5.456, 19.244], [9.668, 1.52, 16.405], [-0.102, 2.225, 22.799], [5.124, 2.286, 20.585], [7.677, 5.729, 22.987], [6.432, 7.489, 21.078], [5.143, 2.241, 22.798], [6.559, 0.483, 23.28], [2.422, 9.234, 22.986], [7.782, 7.395, 19.278], [5.185, 0.484, 24.746], [5.045, 5.877, 20.663], [5.117, 9.128, 20.624], [7.996, 7.476, 24.807], [6.398, 5.772, 19.091], [7.671, 2.235, 22.993], [2.746, 7.487, 24.804], [5.847, 0.458, 21.047], [3.893, 2.234, 24.384], [8.991, 5.75, 19.094], [1.306, 0.483, 23.28], [1.149, 7.182, 21.158], [2.746, 0.481, 24.805], [-0.269, 0.741, 19.109], [-0.106, 9.234, 22.794], [5.186, 7.483, 24.75], [7.544, 4.085, 19.346], [4.679, 7.326, 17.493], [2.745, 3.986, 24.815], [3.894, 5.734, 24.383], [10.232, 5.672, 20.71], [5.145, 9.229, 22.791], [7.894, 7.079, 16.858], [7.739, 4.226, 17.052], [8.946, 3.889, 20.856], [-0.099, 5.728, 22.8], [7.411, 5.574, 14.562], [-0.064, 0.478, 24.753], [7.668, 9.23, 22.997], [9.095, 3.616, 14.92], [2.733, 7.918, 17.461], [0.516, 8.669, 13.62], [5.294, 5.898, 16.415], [9.914, 6.162, 14.827], [6.315, 2.562, 19.085], [8.168, 8.816, 12.768], [9.26, 7.455, 15.816], [1.609, 8.821, 16.482], [0.293, 4.068, 16.853], [-0.139, 8.402, 16.77], [2.33, 3.91, 19.396], [0.844, 9.927, 12.479], [1.7, 8.556, 14.794], [3.862, 6.298, 19.026], [3.376, 1.862, 19.719], [9.106, 2.88, 18.506], [6.04, -0.13, 16.217], [0.871, 9.042, 19.362], [5.22, 0.73, 17.395], [7.754, -0.328, 16.596], [1.159, 2.597, 19.075], [5.923, 0.713, 14.769], [8.64, 9.206, 18.964], [6.974, 5.652, 16.241], [9.37, 3.215, 16.753], [3.384, 9.57, 19.656], [1.395, -0.062, 17.225]]}, "run_times": ["melt and quench of 2 cells with the learned potential PET-MAD, 64 runs (172 atoms): 3,551 to 6,414 s each on 4 vCPUs (AMD EPYC, Intel Xeon).", "r²SCAN relaxation, 128 runs (172 atoms): 168 to 1,793 s each on 16 vCPUs (AMD EPYC, Intel Xeon).", "HSE06 single point, 2 runs (172 atoms): 1,101 to 1,253 s each on 16 vCPUs (AMD EPYC, Intel Xeon)."]}